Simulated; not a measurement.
{"formula": "MgSnO3", "space_group": "R3c", "property": "point defect", "of": {"defect": "interstitial H"}, "method": {"name": "r²SCAN supercell at one k-point, searched from several starting structures in PBEsol, corrected for its size, and set against HSE06's band edges", "program": "VASP 6.6.1, with our DFT code for the band edges and the permittivity, and pydefect 0.10.1 for the correction", "known_error": "Hydrogen's levels were 0.07 eV from measured ones on average in eight semiconductors, though in wide gaps it came out deep where a shallow state is also seen; formation energies were 0.5 eV off for Schottky and Frenkel pairs, nearly all in halides, and a like calculation of neutral oxygen vacancies was 0.8 eV off."}, "notes": ["Charges from +1 to −1 were calculated, in a supercell of 80 atoms whose images lie 10.5 Å apart. There, at one mean-value k-point, away from Γ, VASP relaxed ten defect structures with PBEsol, and then, with r²SCAN, the best at each charge that the defect held. A relaxation stops, often at its first step in the second functional, once it is predicted to gain under 4 meV more in the first or 8 meV in the second, and that gain is counted. One that runs out of steps may have up to 50 meV left. The size correction (after Kumagai and Oba) uses a static permittivity of 9.7 to 12.4 by axis.", "Only its likeliest places were calculated, so a lower one may have been missed. Only the nearest neighbours are listed, so longer bonds may be left out. HSE06 often makes so wide a gap too narrow, by a few tenths of an eV or, in the widest, by over 2 eV, so levels may lie further from one edge or both than is given, and one just inside the true gap may be missed. The edges' error also passes into the formation energies of charged states, and of those with a shallow or localised carrier.", "The remaining notes are on the crystal's structure and ground state.", "The gap in r²SCAN is typically 20 to 30% too narrow, by our tests."], "caution": "Some of these results are doubtful; see the notes after them.", "structure": {"cell": {"a": 5.238, "c": 14.04}, "sites": [["Mg", "6a", 0, 0, 0], ["Sn", "6a", 0, 0, 0.2091], ["O", "18b", 0.0355, 0.3635, 0.2741]], "relaxed_in": "r²SCAN", "starting_structure": "a calculated one from the Alexandria database"}, "values": {"host_band_gap_eV": 4.14, "stable_charges": [1, 0], "transition_levels": [{"charges": "+1/0", "above_valence_band_eV": 4.1, "below_conduction_band_eV": 0.04, "kind": "shallow donor"}], "formation_energy_with_fermi_level_at_valence_band_top_eV": {"+1": -2.07, "0": 2.03}, "formation_energy_with_fermi_level_in_mid_gap_eV": 0.0, "growth_for_these_energies": {"favours_the_defect": "most", "chemical_potentials_from_elements_at_0_K_eV": {"H": -0.71}, "in_equilibrium_with": ["H₂ gas at 1000 K and 1 bar"]}}, "ground_state": {"method": "r²SCAN", "program": "our DFT code", "energy_above_hull_meV_per_atom": 6, "magnetic_order": "none"}, "notes_on_the_results": {"notes": ["Aligned by the mean electrostatic potential, HSE06's valence-band top lies 0.81 eV below r²SCAN's, and its conduction-band bottom 0.13 eV above r²SCAN's, whose gap is 3.20 eV with the supercell's settings. These values leave out spin–orbit coupling, which hardly changes the ground state's gap. Unless it is said below, a deep level stays put while those edges move, so its depth changes by that edge's shift.", "The level (+1/0) is shallow: no deeper state of its electron was found by a search that began in PBEsol, and a hydrogen-like model with a calculated band mass of 0.33 free-electron masses binds it by roughly 0.04 eV.", "At a charge of +1, it has 1 O at 1.02 Å.", "With the Fermi level at the valence-band top, the formation energy is 7.18 eV at a charge of −1. By these runs that charge is never stable, and in a larger cell the defect may not keep it.", "H₂ is taken as no richer than at 1000 K and 1 bar, and all else is at 0 K. Steam and hydrogen's other gaseous compounds are counted only as solids at 0 K, so in a crystal that hydrogen reduces easily the true formation energy is higher. With the Fermi level less than 2.07 eV above the valence-band top its energy is below zero, so it would form until it had pushed the Fermi level back."]}, "run_times": {"this_property": ["Our DFT code, r²SCAN single point (10 atoms, 108 k-points): 7 s on 4 vCPUs (AMD EPYC).", "Our DFT code, HSE06 single point with band energies (10 atoms, 4×4×4 k-mesh, bands at 2 k-points): 19 s on 16 vCPUs (AMD EPYC).", "Our DFT code, r²SCAN single point with band energies (10 atoms, 196 k-points, bands at 4 k-points): 9 s on 4 vCPUs (AMD EPYC).", "Our DFT code, r²SCAN DFPT Γ-point phonons, permittivity and Born charges with their ground state (10 atoms, 108 k-points, further k-points of its own for the field's response): 22 s on 16 vCPUs (AMD EPYC).", "pydefect, finite-size charge corrections, 17 runs: 2 to 3 s each on 4 vCPUs (Intel Xeon), summing to 38 s.", "Its runs, timed or not, include those on the perfect crystal, and any on an element, but not those behind its hull of competing phases."]}}